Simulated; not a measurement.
{"formula": "HgBeS2", "space_group": "I-42d", "property": "point defect", "of": {"defect": "Al on Be's site"}, "method": {"name": "DD-RSH-CAM supercell at one k-point, with the atoms held where r²SCAN left them after a search in PBEsol, and corrected for its size", "program": "VASP 6.6.1, with our DFT code for the band gap and the permittivities, and pydefect 0.10.1 for the correction", "known_error": "Seventeen donors' levels were 0.19 eV from measured ones on average, but the six deeper than 0.1 eV were 0.4 off and the worst 1.7."}, "notes": ["Charges from +1 to −1 were calculated, in a supercell of 48 atoms whose images lie 10.1 Å apart. There, at one mean-value k-point, away from Γ, VASP relaxed nine defect structures with PBEsol, and then, with r²SCAN, the best at each charge that the defect held. A relaxation stops, often at its first step in the second functional, once it is predicted to gain under 4 meV more in the first or 8 meV in the second, and that gain is counted. One that runs out of steps may have up to 50 meV left. The size correction (after Kumagai and Oba) uses a static permittivity of 12.8 to 19.1 by axis.", "VASP then ran DD-RSH-CAM on three of the defect's structures and on the perfect cell, with the atoms held. Those are the states that were stable in r²SCAN or might become so, and the hybrid hasn't tested any other charge. The valence-band top is the perfect cell's highest level, moved by r²SCAN's step from its k-point to the true top, and the gap of 2.8 eV is DD-RSH-CAM's by our DFT code. These values leave out spin–orbit coupling, which hardly changes the ground state's gap. DD-RSH-CAM's share of exact exchange falls from 100% at short range to 15% at long range, which is the inverse of the crystal's electronic permittivity, and is half way between at 0.4 Å.", "Only the nearest neighbours are listed, so longer bonds may be left out.", "A shallow level's depth isn't the hybrid's own, since the model takes its mass and permittivity from the study in r²SCAN.", "The remaining notes are on the crystal's structure and ground state.", "The gap in r²SCAN is typically 20 to 30% too narrow, by our tests."], "values": {"host_band_gap_eV": 2.85, "stable_charges": [1, 0], "transition_levels": [{"charges": "+1/0", "above_valence_band_eV": 2.83, "below_conduction_band_eV": 0.02, "kind": "shallow donor"}]}, "structure": {"cell": {"a": 5.481, "c": 10.228}, "sites": [["Hg", "4a", 0, 0, 0], ["Be", "4b", 0, 0, 0.5], ["S", "8d", 0.3182, 0.25, 0.125]], "relaxed_in": "r²SCAN", "starting_structure": "a calculated one from the Alexandria database"}, "ground_state": {"method": "r²SCAN", "program": "our DFT code", "energy_above_hull_meV_per_atom": 45, "magnetic_order": "none"}, "notes_on_the_results": {"notes": ["As the Fermi level rises through the gap, the defect's charge goes from +1 to 0. (+1/0) is shallow: no deeper state of its electron was found, and a hydrogen-like model with a calculated band mass of 0.26 free-electron masses binds it by roughly 0.016 eV. No negative state was found to be stable in the gap (though the crossing (+1/−1) lies only 0.31 eV inside the conduction band).", "Counting from the valence-band top, the study from r²SCAN's energies, in HSE06's gap of 2.5 eV, has (+1/0) shallow, about 0.016 eV from the conduction-band bottom by a hydrogen-like model.", "At a charge of +1, it has 4 S at 2.23 Å, where Be had 4 S at 2.12 Å."]}, "run_times": {"this_property": ["Our DFT code, r²SCAN DFPT permittivity and Born charges with their ground state (8 atoms, 5×5×5 k-mesh, further k-points of its own for the field's response): 12 s on 16 vCPUs (AMD EPYC).", "Our DFT code, RPA@r²SCAN dielectric matrix at one q-point with its ground state (8 atoms, 4 k-points, 641 empty bands, 150 eV screening cutoff): 10 s on 16 vCPUs (AMD EPYC).", "Our DFT code, DD-RSH-CAM single point (8 atoms, 75 k-points): 21 s on 16 vCPUs (AMD EPYC).", "Our DFT code, DD-RSH-CAM's screened stand-in single point with band energies (8 atoms, 75 k-points, bands at 1 k-point): 25 s on 16 vCPUs (Intel Xeon).", "Our DFT code, r²SCAN single point (8 atoms, 75 k-points): 5 s on 4 vCPUs (Intel Xeon).", "Our DFT code, HSE06 single point with band energies (8 atoms, 75 k-points, bands at 1 k-point): 31 s on 16 vCPUs (Intel Xeon).", "Our DFT code, r²SCAN single point with band energies (8 atoms, 147 k-points, bands at 4 k-points): 4 s on 4 vCPUs (AMD EPYC 9R45).", "Our DFT code, r²SCAN DFPT Γ-point phonons, permittivity and Born charges with their ground state (8 atoms, 5×5×5 k-mesh, further k-points of its own for the field's response): 23 s on 16 vCPUs (AMD EPYC).", "Our DFT code, r²SCAN DFPT Γ-point phonons with their ground state (8 atoms, 432 k-points): 28 s on 16 vCPUs (AMD EPYC).", "pydefect, finite-size charge corrections, 18 runs: 1 to 3 s each on 4 vCPUs, summing to 30 s.", "Its runs, timed or not, include those on the perfect crystal, and the semilocal search for the defect's structures."]}}